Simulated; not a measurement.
{"formula": "LuVO4", "space_group": "I4_1/a", "property": "point defect", "of": {"defect": "N on O's site"}, "method": {"name": "HSE06 supercell at one k-point, with the atoms held where r²SCAN left them after a search in PBEsol, and corrected for its size", "program": "VASP 6.6.1, with our DFT code for the band gap and the permittivities, and pydefect 0.10.1 for the correction", "known_error": "Only two deep acceptors' levels were checked, which were 0.06 and 0.13 eV deeper than measured."}, "notes": ["Charges from +3 to −1 were calculated, in a supercell of 60 atoms whose images lie 9.6 Å apart. There, at one mean-value k-point, away from Γ, VASP relaxed 16 defect structures with PBEsol, and then, with r²SCAN, the best at each charge that the defect held. A relaxation stops, often at its first step in the second functional, once it is predicted to gain under 4 meV more in the first or 8 meV in the second, and that gain is counted. One that runs out of steps may have up to 50 meV left. The size correction (after Kumagai and Oba) uses a static permittivity of 12.2 to 17.7 by axis.", "VASP then ran HSE06 on six of the defect's structures and on the perfect cell, with the atoms held. Those are the states that were stable in r²SCAN or might become so, and the hybrid hasn't tested any other charge. The valence-band top is the perfect cell's highest level, moved by r²SCAN's step from its k-point to the true top, and the gap of 4.2 eV is HSE06's by our DFT code.", "The remaining notes are on the crystal's structure and ground state.", "A real form can lie above another if it is made at high pressure or temperature. DFT can also misrank two forms, as r²SCAN puts rutile above anatase, and hcp Co above bcc.", "In our tests on thirteen oxides of pentavalent V, the gap in r²SCAN was from 13% narrower than the measured one to 30% wider, and more often wider."], "caution": "Some of these results are doubtful; see the notes after them.", "structure": {"origin_choice": 2, "cell": {"a": 4.97, "c": 10.991}, "sites": [["Lu", "4a", 0, 0.25, 0.125], ["V", "4b", 0, 0.25, 0.625], ["O", "16f", 0.1502, 0.006, 0.2938]], "relaxed_in": "r²SCAN", "starting_structure": "a calculated one from the Materials Project"}, "values": {"host_band_gap_eV": 4.17, "stable_charges": [3, 1, 0, -1], "further_charges_may_be_stable": true, "transition_levels": [{"charges": "+3/+1", "above_valence_band_eV": 1.86, "below_conduction_band_eV": 2.31}, {"charges": "+1/0", "above_valence_band_eV": 1.96, "below_conduction_band_eV": 2.21}, {"charges": "0/-1", "above_valence_band_eV": 2.05, "below_conduction_band_eV": 2.12}]}, "ground_state": {"method": "r²SCAN", "program": "our DFT code", "energy_above_hull_meV_per_atom": 21, "magnetic_order": "none"}, "notes_on_the_results": {"notes": ["As the Fermi level rises through the gap, the defect's charge goes from +3 to +1, then 0, then −1. (+3/+1) lies 1.86 eV above the valence-band top and 2.31 eV below the conduction-band bottom. It takes more than one electron at once (negative U), and there the charge +2 lies 0.18 eV higher. (+1/0) lies 1.96 eV above the valence-band top and 2.21 eV below the conduction-band bottom. (0/−1) lies 2.05 eV above the valence-band top and 2.12 eV below the conduction-band bottom.", "Counting from the valence-band top, the study from r²SCAN's energies, in the same gap, has (+3/+1) at 1.66 eV; (+1/0) at 1.70 eV; (0/−1) at 2.08 eV.", "At a charge of −1, it has 1 V at 1.69 Å and 2 Lu at 2.31 Å, where O had 1 V at 1.72 Å and 2 Lu at 2.30 to 2.34 Å. At a charge of 0, with one unpaired electron and 62% of the atoms' spin on one N, it has 1 V at 1.77 Å and 2 Lu at 2.36 Å, where O had 1 V at 1.72 Å and 2 Lu at 2.30 to 2.34 Å. At a charge of +1, it has 1 O at 1.43 Å, 1 V at 1.87 Å and 2 Lu at 2.37 to 2.41 Å, where O had 1 V at 1.72 Å and 2 Lu at 2.30 to 2.34 Å, and lies 0.4 Å off the site, and one O atom has moved 1.0 Å towards the defect's site. At a charge of +3, it has 2 O at 1.41 Å, where O had 1 V at 1.72 Å and 2 Lu at 2.30 to 2.34 Å (of which 2 Lu are now 2.76 to 3.40 Å away and 1 V is now 1.94 Å away), and lies 1.2 Å off the site, and one V atom has moved 0.7 Å away from the defect's site.", "At a charge of −1, HSE06 leaves a force of 1.1 eV/Å, net of any in the perfect cell, on an atom, so that state might gain up to some tenths of an eV by relaxing.", "No charge more positive than +3 was calculated, though it may reach one, so a level may be missing. Only the nearest neighbours are listed, so longer bonds may be left out.", "The charge 0 is stable by only 0.04 eV, which is within this method's error, so it may not be stable at all. In such a compound of V, HSE06's gap may be too wide as well as too narrow, and the levels' depths err with it.", "The remaining notes are on the crystal's structure and ground state.", "The crystal's relaxation began in space group C2/c with 12 atoms in the primitive cell, and ended within 0.03 Å of the higher symmetry of space group I4_1/a.", "The crystal lies 21 meV per atom above another structure of this formula, a measured one (COD 9013518) in space group I4_1/amd."]}, "run_times": {"this_property": ["Our DFT code, r²SCAN single point (12 atoms, 75 k-points): 6 s on 4 vCPUs (AMD EPYC).", "Our DFT code, HSE06 single point with band energies (12 atoms, 75 k-points, bands at 2 k-points): 39 s on 16 vCPUs (AMD EPYC).", "Our DFT code, r²SCAN single point with band energies (12 atoms, 128 k-points, bands at 4 k-points): 9 s on 4 vCPUs (AMD EPYC).", "Our DFT code, r²SCAN DFPT Γ-point phonons, permittivity and Born charges with their ground state (12 atoms, 128 k-points, further k-points of its own for the field's response): 24 s on 16 vCPUs (AMD EPYC).", "pydefect, finite-size charge corrections, 26 runs: 2 to 4 s each on 4 vCPUs, summing to 73 s.", "Its runs, timed or not, include those on the perfect crystal, and the semilocal search for the defect's structures."]}}